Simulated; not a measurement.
{"formula": "Ba8NiPdAu2", "space_group": "P2/m", "property": "electric field gradients and quadrupole couplings", "method": {"name": "r²SCAN", "program": "our DFT code", "known_error": "These runs use's own PAW data, which differ from the ground state's."}, "notes": ["The gradients are for atoms at rest. Vzz is the tensor's principal value of largest size. A coupling is the size of eQVzz/h, for the isotope's tabulated quadrupole moment Q (Stone, IAEA, INDC(NDS)-0833, 2021). A site's number counts its element's sites in the structure's order.", "Spin–orbit coupling is left out, which can move the gradients at and beside Au. In our tests it moved some heavy elements' by next to nothing, and Bi's in Bi₂Se₃ by over half.", "At Ba1, Ba2, Ba3, Ni and Pd, a coarser mesh of k-points may change the gradient by up to a quarter, or by 0.04 × 10²¹ V/m² where it is small."], "structure": {"cell": {"a": 7.611, "b": 9.502, "c": 7.669, "beta": 90.23}, "sites": [["Ba", "2m", 0.2818, 0, 0.2973], ["Ba", "2n", 0.2866, 0.5, 0.3021], ["Ba", "4o", 0.2007, 0.245, 0.8137], ["Ni", "1a", 0, 0, 0], ["Pd", "1b", 0, 0.5, 0], ["Au", "2l", 0.5, 0.2481, 0.5]], "relaxed_in": "r²SCAN", "starting_structure": "a calculated one from the Alexandria database"}, "values": {"sites": {"Ba1": {"Vzz_1e21_V_per_m2": 4.12, "asymmetry": 0.61, "isotope": "137Ba", "quadrupole_coupling_size_MHz": 23.5, "highest_NQR_line_MHz": 12.5}, "Ba2": {"Vzz_1e21_V_per_m2": 4.97, "asymmetry": 0.71, "isotope": "137Ba", "quadrupole_coupling_size_MHz": 28.4, "highest_NQR_line_MHz": 15.3}, "Ba3": {"Vzz_1e21_V_per_m2": 5.18, "asymmetry": 0.33, "isotope": "137Ba", "quadrupole_coupling_size_MHz": 29.6, "highest_NQR_line_MHz": 15.0}, "Ni": {"Vzz_1e21_V_per_m2": -1.22, "asymmetry": 0.0, "isotope": "61Ni", "quadrupole_coupling_size_MHz": 4.78, "highest_NQR_line_MHz": 2.39}, "Pd": {"Vzz_1e21_V_per_m2": -2.85, "asymmetry": 0.6, "isotope": "105Pd", "quadrupole_coupling_size_MHz": 45.5, "highest_NQR_line_MHz": 12.9}, "Au": {"Vzz_1e21_V_per_m2": 8.15, "asymmetry": 0.53, "Vzz_axis": "along b", "isotope": "197Au", "quadrupole_coupling_size_MHz": 108, "highest_NQR_line_MHz": 56.3}}}, "ground_state": {"method": "r²SCAN", "program": "our DFT code", "energy_above_hull_meV_per_atom": 27, "magnetic_order": "none"}, "notes_on_the_results": {"notes": ["By Löwdin's projections in our DFT code, Au's d orbitals hold 9.70 electrons, and dxy + dx²−y² − (dxz + dyz)/2 − dz² is 0.00, with z along the axis of Vzz. These counts move charge from anions to cations, so they compare only between sites with like neighbours, and to about 0.03 electron. A positive imbalance makes Vzz more positive, but uneven p orbitals, which aren't counted, often outweigh it.", "The gradient at Pd is what is left of large parts that cancel. In our repeats of gradients over 0.3 × 10²¹ V/m² that passed our other checks, our DFT code's and VASP's sizes differed by over a quarter at 3 of 36 sites of Pd.", "The gradient at Au is less sure than the known error says. Those of linear gold(I) were 11 to 38% too small, and those of square-planar gold(III) up to 1.9 mm/s off, most of all where the measured one is near zero.", "The gradient at Ni is less sure than the known error says. In our repeats of gradients over 0.3 × 10²¹ V/m² that passed our other checks, our DFT code's and VASP's sizes differed by over a quarter at 17 of 48 sites of Ni, against 4% of the sites of most other elements."]}, "run_times": {"this_property": ["Our DFT code, r²SCAN single point with electric field gradients (12 atoms, 360 k-points): 59 s on 16 vCPUs (Intel Xeon).", "Our DFT code, r²SCAN single point with electric field gradients on a coarser k-mesh as a check (12 atoms, 160 k-points): 77 s on 4 vCPUs (Intel Xeon).", "Our DFT code, r²SCAN single point (12 atoms, 160 k-points): 31 s on 16 vCPUs (AMD EPYC).", "Together these used 29 vCPU-minutes."]}}